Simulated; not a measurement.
{"material": "amorphous Ti₀.₇Si₀.₃O₂ on monolayer MoS₂", "family": "amorphous insulators on monolayer channels", "design": {"channel": "MoS2", "host": "Ti", "guest": "Si", "share": 0.3, "nitrogen": 0}, "what": "one periodic stack of amorphous Ti₀.₇Si₀.₃O₂ and monolayer MoS₂, with two interfaces", "formula": "Mo12Ti28H8O84S24Si12", "method": "A stack is periodic, with one perfect trigonal prismatic sheet of 12 formula units between the two faces of a film of the insulator. The film was melted and quenched alone by the learned potential PET-MAD, with every mass set to 25 u, and four hydrogens on each face, which extra anions balance (two H₂O in an oxide). Restraints kept it within 21 Å, the anions apart, and each hydrogen on an anion near its face. That potential, with D3's dispersion, laid the sheet on the film and set the stack's height. Then r²SCAN+rVV10 relaxed its atoms for up to about eight steps at Γ, and r²SCAN at one other k-point lined up the sheet and the film's middle by the potentials at their atoms. The insulator's edges are medians over 6 cells of the glass alone, which PET-MAD quenched and r²SCAN relaxed. They are from PBE0 with 1/ε∞ of exact exchange, in one snapshot of PET-MAD's zero-point and 300 K vibrations. The sheet is cut from the 2H crystal, as r²SCAN+rVV10 relaxes that. Its edges are the free sheet's in HSE06, each moved as spin–orbit coupling moves r²SCAN's. The code is our DFT code, but for the crystal, the spin–orbit shifts and the glass's ε∞, which are VASP's.", "check_against_measurements": {"summary": "This method failed its check, against 20 barriers for holes by photoemission on MoS₂ and WS₂ of one or more layers. A change of insulator was 1.31 eV off (root mean square), where 0.5 was allowed and predicting no change gives 1.28. The values were 1.0 eV off, and the worst, one each of TiO₂ and ZnO, 2.5 eV. Three changes of channel on silica were 0.95 eV off, against 0.57. Six conduction edges by internal photoemission were from 0.4 eV too low to 1.4 eV too high. These figures are from before hydrogen was tethered to the anions in the melt. The channel's gap, which the barrier for electrons subtracts, is unchecked, as are the density, the permittivity and the bonds.", "properties": {}}, "caveats": ["The barriers rest on the dipoles of the film's faces, which the potential and the assumed amount of hydrogen set, and the standard errors leave that out. The potential feels no long-range field, and nothing keeps a film unpolarised. So a stack's barriers are for the film's middle, between faces whose own can differ by 2 eV. An insulator that is grown on a sheet may meet it quite differently, and its screening of the sheet's gap isn't included.", "A stack has a gap if r²SCAN gives it over 0.3 eV at its one k-point. The others are averaged in, and the mean is unsound if they are the majority.", "By our own rule, a cell is partly crystallised if its cations' strongest Bragg peak is over half a perfect crystal's. Glassy ones have 0.15 to 0.4 of it, and some lie between.", "The hybrid's gaps of these glasses can miss those of real films by about 2 eV either way. Silica's is 9.9 eV against a measured 8.9 (Afanas'ev and Stesmans, 2000).", "The quick quench leaves defects in some films, such as molecules of water, or silicon with under four anions."], "against_photoemission": "This very pair wasn't compared. In the check's TiO₂ on monolayer MoS₂, the barrier for holes is within 0.1 eV of one group's measured value. In the check's TiO₂ on multilayer MoS₂, the barrier for holes is 2.49 eV above one group's measured value. Those two groups' measurements conflict by about 2.5 eV, once the calculated change with thickness is allowed for. This design may miss by another amount.", "this_stack": {"electron_barrier_ev": 1.738, "hole_barrier_ev": 2.073, "r2scan_gap_at_one_k_point_ev": 2.127}, "mean_of_all_stacks": {"electron_barrier_ev": 1.023, "hole_barrier_ev": 2.79, "percent_with_a_gap": 100.0}, "partly_crystallised": false, "strongest_bragg_peak_of_the_cations": 0.228, "closest_pair_across_without_hydrogen": {"atoms": "S–O", "angstrom": 3.15}, "hydrogens_on_no_anion": 0, "oxygens_with_two_or_more_hydrogens": 0, "silicons_with_under_four_anions": 0, "quench_ps": 14.7, "structure_from_learned_potential": {"lattice_angstrom": [[11.0, 0.0, 0.0], [-5.5, 9.526, 0.0], [0.0, 0.0, 27.268]], "sites_fractional": [["Mo", 0.1804, 0.6661, 0.0544], ["S", 0.8473, 0.3326, 0.997], ["S", 0.8478, 0.3331, 0.1111], ["Mo", 0.3457, 0.999, 0.054], ["S", 0.015, 0.6668, 0.9975], ["S", 0.0138, 0.6669, 0.1112], ["Mo", 0.18, 0.1661, 0.054], ["S", 0.8472, 0.8326, 0.9966], ["S", 0.848, 0.8329, 0.1102], ["Mo", 0.3455, 0.4991, 0.0543], ["S", 0.0138, 0.1667, 0.9969], ["S", 0.0136, 0.1662, 0.111], ["Mo", 0.5124, 0.8327, 0.0541], ["S", 0.1798, 0.4997, 0.9974], ["S", 0.1797, 0.4995, 0.1114], ["Mo", 0.5124, 0.332, 0.0541], ["S", 0.1805, 0.0002, 0.9969], ["S", 0.1802, 0.0003, 0.111], ["Mo", 0.6797, 0.666, 0.0537], ["S", 0.3464, 0.3331, 0.9971], ["S", 0.346, 0.3329, 0.1111], ["Mo", 0.8471, 0.9997, 0.0538], ["S", 0.5116, 0.6661, 0.9974], ["S", 0.5132, 0.6662, 0.1109], ["Mo", 0.6802, 0.1662, 0.0541], ["S", 0.3458, 0.8325, 0.9971], ["S", 0.3464, 0.8333, 0.1113], ["Mo", 0.8479, 0.4992, 0.0541], ["S", 0.5128, 0.1656, 0.9971], ["S", 0.5126, 0.1656, 0.111], ["Mo", 0.015, 0.8335, 0.0538], ["S", 0.6804, 0.4982, 0.9975], ["S", 0.6807, 0.4997, 0.1102], ["Mo", 0.014, 0.333, 0.0541], ["S", 0.6796, 0.9995, 0.997], ["S", 0.68, 0.9994, 0.111], ["O", 0.3588, 0.6312, 0.3438], ["O", 0.836, 0.2799, 0.5536], ["O", 0.6157, 0.142, 0.6063], ["O", 0.8705, 0.8487, 0.4108], ["Ti", 0.5283, 0.9398, 0.4461], ["Ti", 0.9421, 0.7452, 0.3903], ["O", 0.131, 0.0094, 0.8022], ["O", 0.1746, 0.3947, 0.5343], ["Ti", 0.5056, 0.8378, 0.7113], ["O", 0.5898, 0.5394, 0.2116], ["Ti", 0.393, 0.7296, 0.2869], ["O", 0.8032, 0.7446, 0.6338], ["Si", 0.7744, 0.2758, 0.6079], ["Ti", 0.2124, 0.8964, 0.8076], ["Ti", 0.2729, 0.0792, 0.2721], ["O", 0.7968, 0.1387, 0.2249], ["Ti", 0.0112, 0.3006, 0.7187], ["O", 0.6048, 0.0219, 0.6972], ["Ti", 0.991, 0.4983, 0.4346], ["O", 0.3419, 0.8914, 0.4498], ["O", 0.421, 0.8448, 0.5853], ["O", 0.8789, 0.5457, 0.8965], ["Ti", 0.4338, 0.6013, 0.4003], ["O", 0.6085, 0.5872, 0.8996], ["O", 0.1555, 0.1352, 0.2947], ["Ti", 0.108, 0.5082, 0.3095], ["O", 0.1297, 0.845, 0.3738], ["O", 0.1, 0.2489, 0.7644], ["O", 0.6646, 0.839, 0.6851], ["O", 0.941, 0.9173, 0.5597], ["Ti", 0.4366, 0.0173, 0.5965], ["O", 0.9143, 0.092, 0.7098], ["O", 0.8322, 0.573, 0.7946], ["Ti", 0.838, 0.2233, 0.2847], ["O", 0.0954, 0.8607, 0.6643], ["O", 0.5642, 0.5576, 0.3788], ["O", 0.9441, 0.1727, 0.3209], ["Ti", 0.2738, 0.5709, 0.682], ["O", 0.5925, 0.0609, 0.4989], ["O", 0.2706, 0.925, 0.7437], ["O", 0.1943, 0.0968, 0.7073], ["Ti", 0.7833, 0.18, 0.496], ["O", 0.4005, 0.2175, 0.2332], ["O", 0.6704, 0.1857, 0.3123], ["Ti", 0.7585, 0.7657, 0.56], ["O", 0.3119, 0.6282, 0.8501], ["O", 0.7814, 0.9938, 0.6036], ["O", 0.6017, 0.6506, 0.8037], ["O", 0.4579, 0.6817, 0.2334], ["O", 0.8583, 0.3238, 0.4519], ["O", 0.751, 0.5996, 0.5507], ["O", 0.5737, 0.7133, 0.5921], ["O", 0.5074, 0.9167, 0.2957], ["O", 0.5093, 0.7664, 0.4288], ["Si", 0.6554, 0.7112, 0.859], ["Si", 0.2523, 0.5196, 0.4951], ["Ti", 0.6097, 0.6432, 0.6603], ["O", 0.0836, 0.6995, 0.804], ["O", 0.5115, 0.0199, 0.3852], ["O", 0.2993, 0.1176, 0.4142], ["Ti", 0.985, 0.5404, 0.7538], ["Ti", 0.7603, 0.6811, 0.7714], ["Si", 0.1161, 0.2406, 0.3239], ["O", 0.0495, 0.1764, 0.5976], ["Si", 0.6642, 0.4608, 0.5846], ["O", 0.1415, 0.5223, 0.7346], ["O", 0.3107, 0.4726, 0.4468], ["O", 0.1841, 0.916, 0.2399], ["Si", 0.6588, 0.5764, 0.3307], ["Ti", 0.0627, 0.0691, 0.7515], ["O", 0.1833, 0.2735, 0.3774], ["O", 0.6057, 0.8225, 0.8725], ["O", 0.3804, 0.0566, 0.3211], ["O", 0.446, 0.6056, 0.6993], ["O", 0.0496, 0.0868, 0.4537], ["O", 0.5991, 0.4274, 0.3016], ["O", 0.3312, 0.7567, 0.6822], ["O", 0.2127, 0.6797, 0.2764], ["O", 0.7446, 0.0314, 0.4373], ["O", 0.1448, 0.3732, 0.6651], ["O", 0.3248, 0.2611, 0.4953], ["Ti", 0.9378, 0.6811, 0.8521], ["O", 0.8252, 0.7662, 0.8494], ["Ti", 0.7636, 0.0399, 0.668], ["O", 0.7226, 0.8272, 0.2105], ["O", 0.6408, 0.6847, 0.294], ["O", 0.9448, 0.5995, 0.6997], ["O", 0.3275, 0.3006, 0.59], ["Si", 0.2371, 0.9782, 0.6919], ["Ti", 0.1978, 0.3503, 0.5973], ["O", 0.9271, 0.6203, 0.4365], ["Ti", 0.571, 0.3765, 0.2378], ["Si", 0.6041, 0.6806, 0.2359], ["O", 0.9408, 0.4101, 0.2778], ["O", 0.5575, 0.3382, 0.5484], ["Ti", 0.9173, 0.7471, 0.6821], ["Si", 0.4236, 0.7013, 0.5771], ["O", 0.5765, 0.4884, 0.6272], ["Ti", 0.8502, 0.958, 0.4584], ["O", 0.8947, 0.3503, 0.7521], ["O", 0.0997, 0.8399, 0.8792], ["O", 0.1409, 0.562, 0.4746], ["O", 0.1754, 0.3906, 0.2951], ["Si", 0.5269, 0.0499, 0.3267], ["Ti", 0.2182, 0.216, 0.4388], ["Si", 0.9218, 0.0514, 0.5699], ["O", 0.7286, 0.8142, 0.4998], ["O", 0.8517, 0.2451, 0.6535], ["O", 0.3852, 0.6533, 0.5205], ["Ti", 0.4462, 0.8076, 0.8395], ["O", 0.4896, 0.8232, 0.7775], ["O", 0.6985, 0.3421, 0.2102], ["O", 0.3052, 0.57, 0.6105], ["O", 0.8875, 0.0946, 0.5163], ["O", 0.823, 0.638, 0.3412], ["O", 0.9148, 0.8452, 0.7407], ["O", 0.0541, 0.5049, 0.3717], ["O", 0.3536, 0.0827, 0.5551], ["Si", 0.3871, 0.2427, 0.5457], ["O", 0.7682, 0.4194, 0.6132], ["Ti", 0.3044, 0.9686, 0.397], ["O", 0.3643, 0.9189, 0.8437], ["O", 0.3641, 0.0322, 0.6543], ["O", 0.7039, 0.6091, 0.7122], ["H", 0.8164, 0.8424, 0.2088], ["H", 0.7081, 0.2608, 0.2039], ["H", 0.7615, 0.0397, 0.2191], ["H", 0.1736, 0.8254, 0.2485], ["H", 0.5202, 0.5568, 0.9157], ["H", 0.7897, 0.5051, 0.9133], ["H", 0.1563, 0.8266, 0.9033], ["H", 0.2676, 0.5581, 0.8249]]}, "structure_after_r2scan": {"lattice_angstrom": [[11.0, 0.0, 0.0], [-5.5, 9.526, 0.0], [0.0, 0.0, 27.268]], "sites_fractional": [["Mo", 0.2273, 0.6683, 0.0569], ["S", 0.8936, 0.3347, 0.9994], ["S", 0.8935, 0.3349, 0.1142], ["Mo", 0.3931, 0.0012, 0.0566], ["S", 0.0611, 0.6681, 0.9995], ["S", 0.0604, 0.6684, 0.114], ["Mo", 0.2266, 0.1679, 0.0567], ["S", 0.8932, 0.8345, 0.9992], ["S", 0.8941, 0.8347, 0.1135], ["Mo", 0.3933, 0.5013, 0.0569], ["S", 0.0601, 0.1684, 0.9994], ["S", 0.0599, 0.1678, 0.114], ["Mo", 0.5601, 0.8352, 0.0566], ["S", 0.2269, 0.5015, 0.9996], ["S", 0.2268, 0.5014, 0.1143], ["Mo", 0.56, 0.3345, 0.0571], ["S", 0.227, 0.0015, 0.9992], ["S", 0.2268, 0.0014, 0.114], ["Mo", 0.7263, 0.6681, 0.0566], ["S", 0.3937, 0.3349, 0.9996], ["S", 0.393, 0.3343, 0.1142], ["Mo", 0.8933, 0.0015, 0.0565], ["S", 0.5595, 0.6687, 0.9997], ["S", 0.5595, 0.6683, 0.1136], ["Mo", 0.727, 0.1683, 0.0567], ["S", 0.3933, 0.8347, 0.9993], ["S", 0.3938, 0.8353, 0.1142], ["Mo", 0.8938, 0.5014, 0.0567], ["S", 0.5602, 0.1682, 0.9995], ["S", 0.5594, 0.1669, 0.1139], ["Mo", 0.0606, 0.8349, 0.0565], ["S", 0.7261, 0.5006, 0.9999], ["S", 0.7277, 0.5023, 0.1138], ["Mo", 0.0601, 0.3348, 0.0568], ["S", 0.7268, 0.0019, 0.9992], ["S", 0.7266, 0.0015, 0.1136], ["O", 0.3684, 0.6464, 0.3444], ["O", 0.8307, 0.2743, 0.5482], ["O", 0.598, 0.1524, 0.5978], ["O", 0.8173, 0.8317, 0.401], ["Ti", 0.5271, 0.9471, 0.4434], ["Ti", 0.9291, 0.7557, 0.3943], ["O", 0.1136, 0.0093, 0.8025], ["O", 0.1715, 0.4054, 0.5337], ["Ti", 0.5041, 0.845, 0.7075], ["O", 0.5959, 0.5371, 0.2143], ["Ti", 0.3888, 0.7289, 0.2856], ["O", 0.7926, 0.7439, 0.6323], ["Si", 0.7608, 0.2772, 0.5999], ["Ti", 0.1975, 0.8963, 0.8086], ["Ti", 0.2521, 0.087, 0.2771], ["O", 0.7814, 0.1345, 0.2228], ["Ti", 0.9971, 0.2985, 0.7185], ["O", 0.5932, 0.0215, 0.6837], ["Ti", 0.9776, 0.5157, 0.4371], ["O", 0.3366, 0.894, 0.4474], ["O", 0.4106, 0.8504, 0.5884], ["O", 0.8802, 0.5451, 0.896], ["Ti", 0.4395, 0.6129, 0.4012], ["O", 0.5845, 0.5678, 0.8939], ["O", 0.1406, 0.1358, 0.3097], ["Ti", 0.0963, 0.5095, 0.3153], ["O", 0.1157, 0.8546, 0.3745], ["O", 0.0776, 0.2453, 0.7657], ["O", 0.6618, 0.8425, 0.682], ["O", 0.9336, 0.9187, 0.5585], ["Ti", 0.4207, 0.0204, 0.6001], ["O", 0.9016, 0.0966, 0.7053], ["O", 0.8202, 0.5714, 0.7934], ["Ti", 0.8193, 0.2197, 0.2825], ["O", 0.0874, 0.8676, 0.6636], ["O", 0.5617, 0.556, 0.3809], ["O", 0.9085, 0.1536, 0.3208], ["Ti", 0.262, 0.5753, 0.6834], ["O", 0.5946, 0.0729, 0.4939], ["O", 0.2533, 0.9253, 0.7446], ["O", 0.1789, 0.1008, 0.7087], ["Ti", 0.7861, 0.1831, 0.4885], ["O", 0.3818, 0.2251, 0.2391], ["O", 0.6524, 0.1885, 0.3096], ["Ti", 0.7476, 0.7743, 0.5611], ["O", 0.301, 0.6315, 0.8298], ["O", 0.7687, 0.9909, 0.5937], ["O", 0.5886, 0.6524, 0.7995], ["O", 0.4634, 0.6771, 0.2359], ["O", 0.8489, 0.3333, 0.4473], ["O", 0.7268, 0.6042, 0.5477], ["O", 0.5584, 0.7137, 0.5932], ["O", 0.4962, 0.9193, 0.29], ["O", 0.5176, 0.7778, 0.4304], ["Si", 0.6339, 0.6999, 0.8566], ["Si", 0.2436, 0.5317, 0.4944], ["Ti", 0.5976, 0.6422, 0.6597], ["O", 0.0695, 0.7004, 0.8036], ["O", 0.5015, 0.0132, 0.3812], ["O", 0.3003, 0.1232, 0.4135], ["Ti", 0.9697, 0.5402, 0.7531], ["Ti", 0.7492, 0.6804, 0.7699], ["Si", 0.0724, 0.218, 0.3385], ["O", 0.0301, 0.1818, 0.5955], ["Si", 0.6436, 0.4616, 0.5798], ["O", 0.1315, 0.5269, 0.737], ["O", 0.3067, 0.497, 0.4453], ["O", 0.1509, 0.9318, 0.2411], ["Si", 0.6604, 0.5754, 0.3339], ["Ti", 0.0452, 0.0666, 0.7525], ["O", 0.0902, 0.2102, 0.3969], ["O", 0.5805, 0.8074, 0.8716], ["O", 0.3625, 0.0489, 0.32], ["O", 0.4371, 0.6103, 0.6983], ["O", 0.0251, 0.9798, 0.4558], ["O", 0.5971, 0.4258, 0.3048], ["O", 0.3214, 0.7608, 0.6846], ["O", 0.2055, 0.6659, 0.2756], ["O", 0.7426, 0.038, 0.4339], ["O", 0.1301, 0.378, 0.6655], ["O", 0.2742, 0.2357, 0.4992], ["Ti", 0.9249, 0.6795, 0.852], ["O", 0.8054, 0.7575, 0.8493], ["Ti", 0.758, 0.0425, 0.6597], ["O", 0.7283, 0.825, 0.2114], ["O", 0.6529, 0.6868, 0.2959], ["O", 0.9377, 0.6032, 0.6982], ["O", 0.3076, 0.3002, 0.5927], ["Si", 0.2249, 0.9847, 0.6936], ["Ti", 0.1814, 0.3559, 0.5971], ["O", 0.9159, 0.64, 0.4437], ["Ti", 0.5634, 0.3715, 0.2416], ["Si", 0.612, 0.6799, 0.2383], ["O", 0.9377, 0.4056, 0.28], ["O", 0.5276, 0.3417, 0.5442], ["Ti", 0.9089, 0.7502, 0.6805], ["Si", 0.4103, 0.7063, 0.5785], ["O", 0.5645, 0.4876, 0.6261], ["Ti", 0.8285, 0.9391, 0.454], ["O", 0.8789, 0.3502, 0.7491], ["O", 0.0839, 0.8423, 0.8783], ["O", 0.1256, 0.5691, 0.477], ["O", 0.1552, 0.3817, 0.3207], ["Si", 0.512, 0.0475, 0.323], ["Ti", 0.1685, 0.1484, 0.4448], ["Si", 0.9178, 0.0569, 0.5629], ["O", 0.7122, 0.8207, 0.5001], ["O", 0.8323, 0.243, 0.6463], ["O", 0.3739, 0.6652, 0.5214], ["Ti", 0.4385, 0.811, 0.8329], ["O", 0.512, 0.8624, 0.7737], ["O", 0.6869, 0.3286, 0.2153], ["O", 0.29, 0.5751, 0.6116], ["O", 0.9055, 0.1036, 0.5064], ["O", 0.8233, 0.6296, 0.3467], ["O", 0.9029, 0.8458, 0.7395], ["O", 0.0454, 0.539, 0.3745], ["O", 0.3313, 0.0795, 0.5587], ["Si", 0.3584, 0.2362, 0.5477], ["O", 0.7566, 0.4226, 0.6027], ["Ti", 0.2949, 0.967, 0.3951], ["O", 0.3513, 0.9157, 0.8422], ["O", 0.3588, 0.0463, 0.6586], ["O", 0.6952, 0.6082, 0.7104], ["H", 0.8183, 0.8354, 0.2036], ["H", 0.6944, 0.2497, 0.2034], ["H", 0.7617, 0.039, 0.2176], ["H", 0.1436, 0.841, 0.2445], ["H", 0.4864, 0.5123, 0.9019], ["H", 0.789, 0.4889, 0.9112], ["H", 0.1372, 0.8307, 0.9042], ["H", 0.2435, 0.5811, 0.8015]]}, "definitions": "The barrier for holes is the channel's valence edge less the insulator's, and that for electrons is the insulator's conduction edge less the channel's. By our own rule, the glass's valence edge passes over one filled level for every 20 anions, which in oxides usually puts it 0.2 to 0.7 eV under the highest, and with nitrogen can put it further. Its conduction edge passes over up to as many empty levels that are spread over fewer than ten atoms.", "run_times": ["r²SCAN and HSE06 on the channel in our DFT code, 2 runs (3 to 12 atoms): 8 to 30 s each on 16 vCPUs (AMD EPYC, Intel Xeon).", "melt, quench and vibrations of the glass with PET-MAD, 6 runs (108 atoms): 1,566 to 6,342 s each on 4 vCPUs (AMD EPYC, Intel Xeon).", "r²SCAN relaxation of the glass in our DFT code, 6 runs (108 atoms): 240 to 844 s each on 16 vCPUs (AMD EPYC, Intel Xeon).", "levels of the glass in our DFT code, once with HSE06 and twice with dielectric-dependent PBE0, 6 runs (108 atoms): 323 to 597 s each on 16 vCPUs (AMD EPYC, Intel Xeon).", "melt and quench of the film with PET-MAD, 16 runs (132 atoms): 2,001 to 2,601 s each on 4 vCPUs (AMD EPYC).", "relaxation of the sheet on the film with PET-MAD and D3, 16 runs (168 atoms): 571 to 911 s each on 4 vCPUs (AMD EPYC).", "r²SCAN+rVV10 relaxation of the stack in our DFT code, 16 runs (168 atoms): 74 to 304 s each on 16 vCPUs (AMD EPYC, Intel Xeon)."]}